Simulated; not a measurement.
{"formula": "Ti2PdCu2Zn2", "space_group": "R-3m", "property": "magnetic ground state among collinear orders", "method": {"name": "r²SCAN", "program": "dft", "known_error": "On metals with no moment on V to Ni or in an f shell in our tests, it told rightly whether a magnet has a net moment or is an antiferromagnet in 4 of 7, gave moments to 7 of 18 that have no magnetic order, and made weak magnets' moments several times too large. Its competing phases and elements may have used any of our builds. Put on one zero, their energies agreed within 0.13 meV per atom in nine of ten, but about one magnetic run in fifty ended in another state."}, "notes": ["The moments are spins alone, and a site's is that within a sphere whose radius is about 0.4 of its atom's shortest bond.", "r²SCAN can give a metal moments that are too large, or that the real one lacks, and can choose the wrong order."], "caution": "Some of these results are doubtful; see the notes after them.", "structure": {"cell": {"a": 4.266, "c": 18.49}, "sites": [["Ti", "6c", 0, 0, 0.4327], ["Pd", "3a", 0, 0, 0], ["Cu", "6c", 0, 0, 0.1523], ["Zn", "6c", 0, 0, 0.2879]], "relaxed_in": "r²SCAN", "starting_structure": "a calculated one from the Alexandria database"}, "values": {"magnetic_order": "antiferromagnetic", "kind_of_order_is_decided_in_this_method": true, "net_moment_μB_per_formula_unit": 0.0, "site_moments_μB": {"Ti": [0.57, -0.57]}, "list_of_orders": [{"order": "the ground state's order (spins opposed in 2/3 of the Ti–Ti pairs at 4.26 Å and 2/3 at 4.44 Å)", "energy_meV_per_magnetic_atom": -12.0}, {"order": "spins opposed in 2/3 of the Ti–Ti pairs at 4.26 Å and 1/3 at 4.44 Å", "energy_meV_per_magnetic_atom": -7.9}, {"order": "parallel spins (0.4 μB on Ti)", "energy_meV_per_magnetic_atom": 0}, {"order": "spins opposed in none of the Ti–Ti pairs at 4.26 Å and all at 4.44 Å (0.4 μB on Ti)", "energy_meV_per_magnetic_atom": 0.9}]}, "ground_state": {"method": "r²SCAN", "program": "dft", "energy_above_hull_meV_per_atom": 82}, "notes_on_the_results": {"notes": ["By their coarse meshes of k-points, the list's energies can be several meV off.", "Spins are parallel out to 2.49 Å, and opposed in 2/3 of the Ti–Ti pairs at 4.27 Å and in 2/3 at 4.42 Å. The spins form alternating (110) layers, 2.1 Å apart.", "This is the lowest state found from nine collinear starts. The list's distances and energies, per Ti, are from rougher runs with fewer k-points, on the structure relaxed from parallel spins. With the two compared states relaxed and with the full k-points, this state lies 11.5 meV per Ti below parallel spins. The list leaves out the state without moments, which lies at +120.", "In its magnetic order, a distortion strains the crystal by up to 0.4%, which is averaged out in the structure that is given."]}}